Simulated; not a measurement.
{"formula": "MgZnS2", "space_group": "Cm", "property": "Bader charges", "method": {"name": "r²SCAN, with Bader's analysis of the density", "program": "our DFT code", "known_error": "In our tests on over 100 crystals, our DFT code's and VASP's mean charges of an element differed by 0.01 e in the median, and by about 0.3 e at most, in perchlorates, where our DFT code's match a calculation with all the electrons."}, "notes": ["Sites are numbered by element in the order of the structure's list, and are given only where an element's atoms differ by 0.05 e or more.", "A Bader charge is not an oxidation state: in a salt it's usually smaller, and in an alloy it also counts how the atoms share the space.", "Our own script averages the atoms' charges, and gives any maximum of the density on a bond between two like atoms of a non-metal or metalloid to those atoms.", "The remaining notes are on the crystal's structure and ground state.", "The gap in r²SCAN is typically 20 to 30% too narrow, by our tests."], "structure": {"cell": {"a": 14.416, "b": 3.909, "c": 6.788, "beta": 117.96}, "sites": [["Mg", "2a", 0, 0, 0], ["Mg", "2a", 0.2449, 0, 0.9081], ["Zn", "2a", 0.494, 0, 0.4919], ["Zn", "2a", 0.7488, 0, 0.4172], ["S", "2a", 0.0535, 0, 0.7088], ["S", "2a", 0.3083, 0, 0.3136], ["S", "2a", 0.5636, 0, 0.2397], ["S", "2a", 0.8093, 0, 0.8012]], "relaxed_in": "r²SCAN", "starting_structure": "a calculated one from the Alexandria database"}, "values": {"mean_charges_e": {"Mg": 1.68, "Zn": 0.98, "S": -1.33}, "charges_of_unlike_sites_e": {"S1": -1.32, "S2": -1.16, "S3": -1.33, "S4": -1.49}, "mean_basin_volumes_Å3": {"Mg": 6.2, "Zn": 13.4, "S": 32.4}}, "ground_state": {"method": "r²SCAN", "program": "our DFT code", "energy_above_hull_meV_per_atom": 28, "magnetic_order": "none"}, "run_times": {"this_property": ["Our DFT code, r²SCAN single point with Bader charges (8 atoms, 240 k-points): 24 s on 4 vCPUs (AMD EPYC)."]}}